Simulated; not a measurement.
{"material": "amorphous La₄₄Ta₂₅Si₂₁Hf₁₀ oxide", "nominal_atomic_percent": {"Hf": 3.44, "La": 15.15, "O": 65.58, "Si": 7.23, "Ta": 8.61}, "how_its_cells_were_made": "The learned potential PET-MAD-S 1.6 cooled 6 melts of about 101 atoms (starting temperature 3700 to 4500 K) at 82 to 99 K/ps, with its pressure corrected to DFT's, to 45% of their starting temperature, and then to 300 K in a few ps. VASP, in r²SCAN+rVV10 without spin, then relaxed each glass's atoms and volume at 0 K. Springs kept the hot anions from pairing. So fast a quench leaves more disorder than a real glass has, and the composition may really crystallise or unmix.", "cell": "Number 6 of 6. One cell's values scatter about the glass's.", "atoms_in_the_cell": {"Hf": 4, "La": 16, "O": 68, "Si": 8, "Ta": 8}, "structure": {"method": "A learned potential's quench, last relaxed in r²SCAN+rVV10 by our DFT code.", "cubic_cell_side_angstrom": 11.693, "positions_angstrom": {"Hf": [[1.85, 2.35, 7.76], [4.31, 2.01, 3.74], [5.13, 7.56, 5.68], [2.98, 4.43, 5.09]], "La": [[8.94, 6.11, 1.48], [6.12, 4.12, 6.23], [10.49, 8.2, 10.27], [8.89, 6.84, 7.0], [3.23, 5.67, 8.36], [6.54, 11.21, 4.79], [11.22, 0.01, 9.61], [1.49, 0.35, 4.36], [10.09, 1.39, 5.83], [2.55, 9.44, 8.45], [2.06, 2.08, 11.65], [8.72, 10.15, 1.09], [6.58, 9.59, 8.55], [8.81, 2.83, 11.05], [1.17, 6.7, 1.52], [4.19, 9.62, 2.72]], "O": [[8.06, 4.69, 8.32], [1.88, 10.31, 2.73], [1.31, 5.55, 4.65], [8.18, 2.91, 6.43], [11.02, 11.04, 4.55], [0.14, 8.42, 4.21], [11.12, 11.07, 1.47], [3.28, 0.91, 7.5], [6.18, 1.78, 2.94], [4.82, 8.33, 7.41], [1.1, 4.25, 0.36], [0.87, 1.44, 2.09], [11.01, 5.69, 2.64], [0.68, 1.54, 6.47], [10.02, 9.0, 5.88], [8.86, 8.05, 0.43], [5.24, 6.39, 10.53], [7.43, 1.59, 0.85], [5.43, 4.65, 8.51], [4.46, 9.39, 10.09], [7.93, 10.48, 6.54], [11.2, 6.24, 11.59], [4.43, 11.05, 0.55], [4.73, 3.99, 4.25], [10.39, 3.83, 7.47], [10.96, 3.12, 4.39], [3.27, 7.86, 4.36], [10.97, 4.11, 10.0], [10.29, 11.28, 7.41], [9.09, 8.97, 8.25], [3.98, 0.02, 3.95], [6.38, 11.05, 2.15], [4.03, 1.8, 1.69], [2.65, 8.74, 0.77], [5.42, 11.14, 7.1], [9.0, 2.14, 8.87], [2.48, 2.61, 4.3], [3.37, 3.45, 9.8], [0.53, 9.6, 9.24], [1.85, 7.49, 7.01], [5.12, 1.5, 10.97], [9.8, 10.39, 10.77], [9.76, 1.51, 2.05], [8.16, 3.94, 2.9], [6.53, 3.7, 10.6], [8.31, 1.11, 4.29], [8.15, 5.52, 11.03], [5.25, 1.65, 5.65], [9.39, 9.26, 3.26], [6.71, 10.48, 10.9], [5.65, 1.92, 8.12], [11.1, 1.56, 11.56], [1.27, 1.65, 9.46], [1.58, 11.32, 11.38], [5.72, 9.05, 4.45], [7.24, 7.21, 8.82], [10.76, 6.28, 8.46], [3.37, 6.21, 0.91], [3.25, 3.62, 6.84], [4.07, 5.87, 6.07], [2.0, 9.95, 5.91], [10.08, 4.08, 0.72], [0.07, 8.62, 0.7], [1.12, 4.42, 8.12], [9.93, 5.78, 5.28], [5.32, 8.6, 0.66], [6.76, 6.44, 5.9], [2.67, 7.35, 9.95]], "Si": [[9.4, 10.01, 7.04], [11.28, 4.76, 8.51], [8.84, 3.35, 7.83], [11.33, 4.62, 11.53], [5.29, 9.95, 11.39], [10.53, 9.49, 4.35], [11.17, 1.03, 1.4], [4.83, 0.93, 7.08]], "Ta": [[3.88, 7.48, 11.41], [5.13, 2.87, 9.68], [1.14, 10.12, 1.01], [11.2, 4.92, 4.31], [6.82, 5.64, 9.74], [5.61, 0.85, 1.14], [8.1, 2.15, 2.74], [1.71, 8.25, 5.34]]}}, "density": {"method": "The volume that VASP's r²SCAN+rVV10 gave after the learned potential's quench.", "known_error": "It was 4% from the measured density (root mean square) in 45 oxide glasses and dense films.", "g_per_cm3": 5.92}, "thermal_conductivity": {"method": "Calculated by the harmonic theory of Allen and Feldman, in r²SCAN+rVV10 without spin, by our plane-wave PAW DFT code. That relaxed the cell's atoms again at its volume, to 0.003 eV/Å, and found its force constants by perturbation theory, at 500 eV and Γ. They were interpolated to 4×4×4 wavevectors, with the long-ranged forces of the Born charges. A mode's diffusivity sums its couplings to the others by the heat flux, and we gave that sum's delta function a Gaussian's standard deviation of 0.96 meV, which is four spacings of the lower half of the modes. The modes have Bose–Einstein statistics, and the structure is frozen at every temperature. Anharmonicity, the long free paths of sound waves, any electrons' heat and a film's interfaces are left out.", "known_error": "It usually reads low, and it failed its check on films. For about 55 bulk oxide glasses at room temperature, it gave a median 0.8 of the measured value, and 0.65 to 1.1 for eight in ten. About a quarter of those were measured as diffusivities, which we multiplied by our own heat capacities. For 19 oxide and nitride films the median was 0.8 too, but that range was 0.5 to 1.6, and it predicted the changes between one laboratory's films no better than assuming none. In–Zn and In–Ga–Zn oxides read 0.45 to 0.75, and no oxide of Hf or Zr could be checked. Other temperatures are nearly unchecked, and the cold values can be much lower still, as Si₃N₄'s was at 100 K.", "at_300_k_w_per_m_k": 0.581, "along_x_y_and_z_at_300_k_w_per_m_k": [0.592, 0.558, 0.593], "by_temperature_w_per_m_k": {"100 K": 0.341, "150 K": 0.437, "200 K": 0.502, "250 K": 0.548, "300 K": 0.581, "400 K": 0.624, "500 K": 0.649, "600 K": 0.665}}, "dielectric_response": {"method": "Perturbation theory in r²SCAN+rVV10 by our DFT code, on a shifted 2×2×2 mesh, with the ions' part from the harmonic modes at Γ. One soft mode can dominate that part in a cell.", "known_error": "These weren't themselves checked against measurements. In 356 oxide cells both constants were a median 2% above those of a method in VASP, whose static constant erred by about 25% against measured oxides. That one was 1.6 to 1.8 times too high for five of nine films with much La or Zr, and only 0.4 to 0.6 of the four highest measured constants, those of Nb₂O₅, SrTa₂O₆, LaLuO₃ and a bismuth borate.", "electronic_dielectric_constant": 3.55, "static_dielectric_constant": 15.2, "mean_born_charges_e": {"Hf": 4.46, "La": 4.14, "O": -2.2, "Si": 3.23, "Ta": 5.0}}, "run_times": ["r²SCAN+rVV10 relaxation, perturbation theory with a field and Allen–Feldman sums in our DFT code (104 atoms): 826 s on 16 vCPUs (AMD EPYC)."]}